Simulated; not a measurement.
{"material": "amorphous La₂Hf₂O₇", "defect": "Nb in place of Hf", "method": "These results are calculated by density functional theory, in the hybrid HSE06 unless a key names another functional. The film is modelled by 6 periodic cells, with no surface, which were chosen from 8 for a low energy and a wide gap. First the learned potential PET-MAD-S 1.6 quenched them from the melt at about 80 K/ps, with springs to keep hot anions from pairing. r²SCAN then aged each by keeping whichever of over 100 local disturbances lowered it, and r²SCAN+rVV10 relaxed it to zero stress. Plain r²SCAN then relaxed its atoms once more. Each site is a random Hf atom of a cell. The film only relaxes about the defect, and isn't melted or annealed with it, so an impurity that was there during growth may be bonded otherwise. Our plane-wave PAW DFT code relaxed each charge at fixed volume and spin, first in r²SCAN (500 eV) from distorted starts and from the neighbouring charges' structures, and then in HSE06 (450 eV) from the best of those, at Γ. Spin–orbit coupling and zero-point motion are left out. Charged cells have Kumagai and Oba's correction, and vertical levels that of Gake et al., both in our own code, with the film's dielectric constants from perturbation theory in r²SCAN, at Γ in one to three of its cells.", "known_error": "In our tests, mostly on vacancies, H and main-group guests in oxides and nitrides, a site's thermodynamic level in HSE06 moved by 0.05 eV in VASP at the same structures (root mean square), by 0.2 in a cell four times as large, and by 0.2 with 60% more starts, which moved a mean of six sites by 0.1. Most hardly moved, and a few by 1 eV or more. Those starts moved HSE06's vertical levels by 0.4 eV, and formation energies in both HSE06 and r²SCAN by 0.2, apart from two sites in Si₃N₄. Where we compared them, HSE06's gaps of such cells lay from about 1.5 eV under measured ones (SiO₂ and AlN) to about 1 over (Nb₂O₅), so whether a level near an edge is in a real film's gap isn't settled.", "check_against_measurements": "In HSE06, eleven vertical levels in amorphous oxides were 0.9 eV from measured absorption, photoemission and detrapping energies (root mean square), which misses our bar of 0.6, though an absorption also has the attraction that these leave out. The error in a change was 1.2 eV, against 2.1 for predicting none. HSE06's thermodynamic levels in two silicate glasses failed against redox potentials in melts: under 80% of pairs were in order, and changes were worse than predicting none. A melt compensates each charge and these cells don't, and the errors follow the defect's charge, by about 1 eV for each unit.", "definitions": "A level is the Fermi level at which two relaxed charges are equal in energy, whatever barrier lies between them. A vertical level keeps the atoms of its first charge, and has no attraction between electron and hole. Each method's edges are its own highest filled and lowest empty levels of the same cell with nothing added. They can be tail states, and they and the film's own traps can lie on the miscoordinated atoms that a fast quench leaves. U is the level at which a charge gains an electron less that at which it loses one. It is given only at sites where every carrier is on or beside the defect, and the spin on the Nb changes in both steps with no bond between anions made or broken, so its mean needn't be the difference of the mean levels. A carrier counts as spread if under about half of it lies in a sphere of 15 atoms' volume. So small a cell can't hold a shallow, hydrogen-like state. A state with no unpaired electron is spin-restricted. Each method has its own state of each charge, which is the lowest that it found, except that one with a spread carrier has to be 0.7 eV lower to count, and one with a carrier trapped elsewhere 0.5 eV. Charges that weren't tried can be lower, as the film itself can trap further carriers. A bond is any contact within 0.45 Å of the covalent radii's sum that no third atom bridges at over 80°. Formation energies have the Fermi level at the method's own valence edge, and exchange atoms with bcc Nb and hcp Hf. They leave out what the glass itself gained, where undoing the defect shows a gain. If the Nb held all the change, its formal valence would be the charge plus 4. An atom's spin or share is that in its Voronoi cell.", "charges_tried": ["+1", "0", "−1"], "site": "2 of 6", "place_angstrom": [3.91, 6.33, 3.32], "bonds_of_the_Hf_that_was_there_in_r2scan": "O at 2.06, O at 2.07, O at 2.12, O at 2.16, O at 2.19, O at 2.24, O at 2.26 Å", "the_host_cells_atoms_by_number_of_bonds_in_r2scan": {"Hf": {"5": 1, "6": 17, "7": 2}, "La": {"6": 1, "7": 10, "8": 9}, "O": {"3": 13, "4": 55, "5": 2}}, "structure_before_relaxing_made_from_the_r2scan_host": {"lattice_angstrom": [[11.857, -0.414, -0.099], [-0.416, 11.596, -0.217], [-0.102, -0.222, 11.508]], "positions_angstrom": {"Hf1": [1.47, 8.93, 4.31], "Hf2": [7.55, 11.41, 9.26], "Hf3": [2.29, 0.39, 5.08], "Hf4": [8.25, 9.56, 6.83], "Hf5": [4.91, 8.23, 5.99], "Hf6": [11.11, 3.63, 7.07], "Hf7": [2.68, 2.45, 7.59], "Hf8": [8.72, 3.78, 10.34], "Hf9": [5.84, 8.78, 2.05], "Hf10": [2.47, 0.66, 10.66], "Hf11": [2.04, 5.89, 6.21], "Hf12": [1.35, 3.38, 4.1], "Hf13": [3.97, 5.89, 11.33], "Hf14": [1.48, 6.65, 9.42], "Hf15": [10.89, 9.5, 9.53], "Hf16": [10.26, 7.0, 11.41], "Hf17": [7.69, -0.51, 4.3], "Hf18": [4.22, 3.43, 1.7], "Hf19": [9.77, 8.72, 3.21], "La20": [5.21, -0.06, 6.84], "La21": [10.74, 7.18, 7.08], "La22": [10.96, 1.38, 10.07], "La23": [7.7, 6.03, 5.31], "La24": [7.95, 2.4, 7.23], "La25": [4.32, 0.1, 2.28], "La26": [1.73, 8.95, 0.97], "La27": [7.31, 5.66, 1.47], "La28": [10.96, 5.64, 3.89], "La29": [11.07, 0.12, 6.3], "La30": [4.85, 9.31, 10.22], "La31": [5.19, 2.8, 4.82], "La32": [0.51, 0.69, 2.02], "La33": [8.5, 10.74, 0.86], "La34": [9.25, 2.46, 13.62], "La35": [2.11, 9.68, 7.72], "La36": [7.42, 7.18, 9.24], "La37": [0.96, 4.46, 0.63], "La38": [5.74, 2.06, 10.44], "La39": [5.1, 4.9, 7.87], "O40": [9.47, 7.31, 1.72], "O41": [0.18, 6.56, 11.34], "O42": [2.83, 4.45, 7.37], "O43": [2.36, 5.15, 4.14], "O44": [7.68, 3.36, 12.08], "O45": [3.18, 9.29, 5.47], "O46": [6.01, 6.85, 7.01], "O47": [8.44, 7.58, 7.09], "O48": [0.46, 4.56, 5.57], "O49": [6.06, 12.42, 8.31], "O50": [9.37, 10.76, 10.06], "O51": [0.77, 7.41, 5.57], "O52": [10.29, 9.56, 7.52], "O53": [0.75, -0.14, 9.64], "O54": [4.74, 2.51, 7.17], "O55": [2.75, 0.4, 7.08], "O56": [2.85, 7.63, 10.77], "O57": [10.05, 2.2, 6.11], "O58": [8.96, -0.02, 7.62], "O59": [8.43, 0.64, 2.88], "O60": [0.64, 10.4, 5.58], "O61": [9.88, 5.11, 6.14], "O62": [6.47, 9.71, 5.75], "O63": [8.68, 4.9, 3.2], "O64": [0.57, 1.38, 4.38], "O65": [9.73, 7.69, 9.58], "O66": [5.12, 4.34, 0.11], "O67": [0.5, 8.48, 9.04], "O68": [8.51, 1.71, 10.03], "O69": [-0.65, 9.48, 0.07], "O70": [7.18, 9.48, 8.64], "O71": [-0.2, 3.97, 2.82], "O72": [-0.09, 8.36, 3.09], "O73": [9.03, 10.28, 4.98], "O74": [2.38, 5.06, 10.33], "O75": [3.85, 6.52, 5.47], "O76": [6.32, 11.29, 10.86], "O77": [8.59, 5.75, 10.93], "O78": [9.68, 7.43, 4.75], "O79": [12.14, 5.31, 7.94], "O80": [10.36, 10.38, 2.35], "O81": [3.57, -0.82, 9.81], "O82": [5.65, 10.54, 3.06], "O83": [0.52, 2.46, 7.78], "O84": [4.5, 9.31, 7.7], "O85": [6.87, 8.73, 0.28], "O86": [2.62, 2.49, 5.44], "O87": [9.87, 3.48, 8.65], "O88": [2.58, 7.15, 7.83], "O89": [4.27, 9.59, 1.01], "O90": [10.33, 0.79, 12.39], "O91": [1.82, 11.26, 0.56], "O92": [6.94, 0.99, 5.46], "O93": [1.8, 10.71, 3.19], "O94": [10.45, 3.43, 11.41], "O95": [7.0, 3.92, 9.13], "O96": [7.82, 9.27, 2.79], "O97": [5.08, 6.91, 1.48], "O98": [4.06, 1.74, 0.41], "O99": [5.15, 4.68, 3.15], "O100": [6.73, 4.14, 6.11], "O101": [5.57, 7.63, 3.92], "O102": [2.45, 2.71, 2.51], "O103": [5.44, 2.16, 2.59], "O104": [2.64, 7.91, 2.95], "O105": [3.31, 2.07, 9.43], "O106": [3.05, 5.3, 1.53], "O107": [5.27, 6.45, 9.89], "O108": [12.99, 1.82, -0.18], "O109": [3.8, 12.15, 4.46], "Nb110": [3.91, 6.33, 3.32]}}, "gap_in_hse06_ev": 5.18, "gap_in_r2scan_ev": 4.05, "levels": [{"charges": "+1/0", "above_valence_edge_in_hse06_ev": 3.95, "below_conduction_edge_in_hse06_ev": 1.23, "above_valence_edge_in_r2scan_ev": 3.32}, {"charges": "0/−1", "above_valence_edge_in_hse06_ev": 4.53, "below_conduction_edge_in_hse06_ev": 0.65, "above_valence_edge_in_r2scan_ev": 3.73}], "vertical_levels": [{"from_charge": "+1", "to_charge": "0", "above_valence_edge_in_hse06_ev": 4.99, "below_conduction_edge_in_hse06_ev": 0.19}, {"from_charge": "0", "to_charge": "+1", "above_valence_edge_in_hse06_ev": 2.85, "below_conduction_edge_in_hse06_ev": 2.34}, {"from_charge": "−1", "to_charge": "0", "above_valence_edge_in_hse06_ev": 3.44, "below_conduction_edge_in_hse06_ev": 1.74}], "u_by_charge_in_hse06_ev": {"0": 0.58}, "states_in_hse06": [{"charge": "+1", "unpaired_electrons": 0, "lowest_of_the_charges_tried_at_fermi_levels": "below 3.95 eV", "formation_energy_in_r2scan_ev": 0.18, "correction_included_in_hse06_ev": -0.01, "bonds_of_the_added_Nb": "O at 1.94, O at 1.95, O at 2.05, O at 2.05, O at 2.09, O at 2.19, O at 2.22 Å", "unpaired_electrons_tried_in_either_method": [0], "starts": {"HSE06": 1, "r²SCAN": 6}, "largest_force_ev_per_angstrom": 0.02, "relaxed_positions_of_atoms_that_moved_over_0.15_angstrom": {"O99": [5.01, 4.75, 3.23]}}, {"charge": "0", "unpaired_electrons": 1, "carriers": "on or beside the defect", "lowest_of_the_charges_tried_at_fermi_levels": "above 3.95 eV and below 4.53 eV", "formation_energy_in_r2scan_ev": 3.5, "bonds_of_the_added_Nb": "O at 2.05, O at 2.06, O at 2.09, O at 2.12, O at 2.17, O at 2.19, O at 2.26 Å", "atoms_with_most_spin": [{"atom": "Nb110", "spin": 0.76}], "unpaired_electrons_tried_in_either_method": [1], "starts": {"HSE06": 1, "r²SCAN": 10}, "largest_force_ev_per_angstrom": 0.024}, {"charge": "−1", "unpaired_electrons": 2, "carriers": "on or beside the defect", "lowest_of_the_charges_tried_at_fermi_levels": "above 4.53 eV", "formation_energy_in_r2scan_ev": 7.23, "correction_included_in_hse06_ev": 0.15, "bonds_of_the_added_Nb": "O at 2.14, O at 2.18, O at 2.21, O at 2.21, O at 2.24, O at 2.25, O at 2.25 Å", "atoms_with_most_spin": [{"atom": "Nb110", "spin": 1.48}], "other_minima": [{"uncorrected_energy_over_this_in_hse06_ev": -0.1, "unpaired_electrons": 2, "carriers": "some trapped elsewhere in the film"}, {"uncorrected_energy_over_this_in_hse06_ev": 0.32, "unpaired_electrons": 0, "carriers": "some trapped elsewhere in the film"}], "unpaired_electrons_tried_in_either_method": [0, 2], "starts": {"HSE06": 3, "r²SCAN": 10}, "largest_force_ev_per_angstrom": 0.017, "relaxed_positions_of_atoms_that_moved_over_0.15_angstrom": {"O99": [5.32, 4.61, 3.07]}}]}